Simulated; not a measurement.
{"formula": "Pd8Te2Se", "space_group": "C2/m", "property": "Bader charges", "method": {"name": "r²SCAN, with Bader's analysis of the density", "program": "our DFT code", "known_error": "In our tests on over 100 crystals, our DFT code's and VASP's mean charges of an element differed by 0.01 e in the median, and by about 0.3 e at most, in perchlorates, where our DFT code's match a calculation with all the electrons."}, "notes": ["A Bader charge is not an oxidation state: in a salt it's usually smaller, and in an alloy it also counts how the atoms share the space.", "Our own script averages the atoms' charges, and gives any maximum of the density on a bond between two like atoms of a non-metal or metalloid to those atoms.", "Electrons between the atoms, as in an electride, count as an atom's unless the density has a maximum there.", "The values leave out spin–orbit coupling."], "structure": {"cell": {"a": 14.081, "b": 4.349, "c": 7.008, "beta": 119.01}, "sites": [["Pd", "4i", 0.0732, 0, 0.4161], ["Pd", "4i", 0.1769, 0, 0.9038], ["Pd", "4i", 0.3071, 0, 0.6826], ["Pd", "4i", 0.4572, 0, 0.1456], ["Te", "4i", 0.3284, 0, 0.3321], ["Se", "2a", 0, 0, 0]], "relaxed_in": "r²SCAN", "starting_structure": "a calculated one from the Alexandria database"}, "values": {"mean_charges_e": {"Pd": -0.06, "Te": 0.34, "Se": -0.17}, "mean_basin_volumes_Å3": {"Pd": 16.4, "Te": 19.4, "Se": 17.4}}, "ground_state": {"method": "r²SCAN", "program": "our DFT code", "energy_above_hull_meV_per_atom": 48, "magnetic_order": "none"}, "run_times": {"this_property": ["Our DFT code, r²SCAN single point with Bader charges (11 atoms, 480 k-points): 20 s on 16 vCPUs (AMD EPYC)."]}}